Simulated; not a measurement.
{"formula": "FeAs2", "space_group": "Pnnm", "property": "point defect", "of": {"defect": "Ge on As's site"}, "method": {"name": "r²SCAN supercell at one k-point, searched from several starting structures in PBEsol, corrected for its size, and set against HSE06's band edges", "program": "VASP 6.6.1, with our DFT code for the band edges and the permittivity, and pydefect 0.10.1 for the correction", "known_error": "Twenty-four acceptors' levels were 0.26 eV from measured ones on average, and mostly too deep; formation energies were 0.5 eV off for Schottky and Frenkel pairs, nearly all in halides, and a like calculation of neutral oxygen vacancies was 0.8 eV off."}, "notes": ["Charges from +3 to −1 were calculated, in a supercell of 48 atoms whose images lie 9.8 Å apart. There, at one mean-value k-point, away from Γ, VASP relaxed 15 defect structures with PBEsol, and then, with r²SCAN, the best at each charge that the defect held. A relaxation stops, often at its first step in the second functional, once it is predicted to gain under 4 meV more in the first or 8 meV in the second, and that gain is counted. One that runs out of steps may have up to 50 meV left. The size correction (after Kumagai and Oba) uses a static permittivity of 31 to 42 by axis.", "Only the nearest neighbours are listed, so longer bonds may be left out. HSE06 may make the gap of a non-magnetic compound of Fe far too wide, as it does pyrite's by over 1 eV, so levels may lie nearer one edge or both than is given. The edges' error also passes into the formation energies of charged states, and of those with a shallow or localised carrier."], "caution": "Some of these results are doubtful; see the notes after them.", "values": {"host_band_gap_eV": 1.31, "stable_charges": null, "transition_levels": [{"charges": "0/-1", "above_valence_band_eV": null, "below_conduction_band_eV": null}], "formation_energy_with_fermi_level_at_valence_band_top_eV": {"0": null, "-1": 1.32}, "formation_energy_with_fermi_level_in_mid_gap_eV": 0.67, "growth_for_these_energies": {"favours_the_defect": "most", "chemical_potentials_from_elements_at_0_K_eV": {"Ge": 0.0, "As": -0.15}, "in_equilibrium_with": ["elemental Ge", "solid Fe₃Ge from the Materials Project"]}}, "structure": {"cell": {"a": 5.25, "b": 5.966, "c": 2.873}, "sites": [["Fe", "2a", 0, 0, 0], ["As", "4g", 0.1787, 0.363, 0]], "relaxed_in": "r²SCAN", "starting_structure": "a measured one from the Crystallography Open Database"}, "ground_state": {"method": "r²SCAN", "program": "our DFT code", "energy_above_hull_meV_per_atom": 0, "magnetic_order": "none"}, "notes_on_the_results": {"notes": ["Aligned by the mean electrostatic potential, HSE06's valence-band top lies 0.37 eV below r²SCAN's, and its conduction-band bottom 0.46 eV above r²SCAN's, whose gap is 0.48 eV with the supercell's settings. Unless it is said below, a deep level stays put while those edges move, so its depth changes by that edge's shift.", "The level (0/−1) isn't settled: at a charge of 0, not every starting structure settled in the search for a distortion that traps its hole. Whatever that state's energy, the charges +1 and −1 cross 0.44 eV above the valence-band top and 0.87 eV below the conduction-band bottom, so the acceptor level is at least that deep.", "At a charge of −1, it has 3 Fe at 2.37 to 2.42 Å and 3 As at 2.47 to 2.84 Å, where As had 3 Fe at 2.36 Å and 3 As at 2.49 to 2.87 Å. At a charge of +1, it has 3 Fe at 2.29 to 2.33 Å and 2 As at 2.86 Å, where As had 3 Fe at 2.36 Å and 3 As at 2.49 to 2.87 Å (of which 1 As is now 3.12 Å away), and lies 0.3 Å off the site. At a charge of +2, with one unpaired electron and 44% of the atoms' spin on one Fe, it has 3 Fe at 2.30 to 2.36 Å and 2 As at 2.85 Å, where As had 3 Fe at 2.36 Å and 3 As at 2.49 to 2.87 Å (of which 1 As is now 3.11 Å away), and lies 0.3 Å off the site.", "Not every starting structure settled in the search for a distortion that traps a hole at a charge of −1, so a lower state at a charge of 0 may have been missed.", "These further numbers aren't settled. A state at a charge of 0 isn't counted, since a carrier might trap itself more deeply. If it is counted, then by r²SCAN's own states, at +2, +1, 0 and −1, (+1/0) lies 0.39 eV above the valence-band top, and (0/−1) lies 0.48 eV above the valence-band top.", "At a charge of +2 the last hole lies on the host, is repelled by the defect, and is bound by less than the valence-band top moves from r²SCAN to HSE06, so that charge isn't counted. Whether a charge more positive than 0 is stable isn't known, since that turns on an energy that this method can't give.", "These numbers aren't settled, and are only for information. The charges that came out stable are +2, +1 and −1. With the Fermi level at the valence-band top, the formation energy came out at 0.10 eV at a charge of +2, 0.45 eV at +1 and 1.31 eV or less at 0. A bound isn't a run's energy, but that of the next charge with a weakly bound carrier added. Counted from the valence-band top, the runs put the level (+2/+1) at 0.35 eV and the level (+1/−1) at 0.44 eV.", "The remaining notes are on the crystal's structure and ground state.", "At its size, the gap in r²SCAN is typically 20 to 40% too narrow, by our tests, and can be under half the real one."]}, "run_times": {"this_property": ["Our DFT code, r²SCAN single point (6 atoms, 108 k-points): 5 s on 4 vCPUs (AMD EPYC).", "Our DFT code, HSE06 single point with band energies (6 atoms, 250 k-points, bands at 5 k-points): 1.9 min on 16 vCPUs (AMD EPYC).", "Our DFT code, r²SCAN single point with band energies (6 atoms, 250 k-points, bands at 4 k-points): 8 s on 4 vCPUs (AMD EPYC).", "Our DFT code, r²SCAN DFPT Γ-point phonons, permittivity and Born charges with their ground state (6 atoms, 440 k-points, further k-points of its own for the field's response): 33 s on 16 vCPUs (AMD EPYC).", "pydefect, finite-size charge corrections, 15 runs: 1 to 3 s each on 4 vCPUs (AMD EPYC), summing to 30 s.", "Its runs, timed or not, include those on the perfect crystal, and any on an element, but not those behind its hull of competing phases."]}}